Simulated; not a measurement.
{"fragment": "SiH3CH3", "formula": "SiCH6", "covered_by": "Si*, 12 in the cell, or 8.8 a nm²", "face": "C54-TiSi₂(111)", "about": "Part of a network of reactions for the thermal atomic layer deposition of TiSi2 on itself. The slab was cut from the crystal at rev-vdW-DF2's lattice (a = 4.805, b = 8.267, c = 8.541 Å), and is 6.9 Å thick, with its lowest 42% of atoms held and Si outermost. In rev-vdW-DF2 it had the lowest surface energy of 26 endings of 9 low-index faces that aren't polar, each in its smallest cell, at chemical potentials midway between those of the film's equilibria with its two neighbouring solids. In rev-vdW-DF2's tests of this slab with Cl, CO and an adatom, a finer k-mesh than the energies' moved an energy of adsorption by up to 0.01 eV (1.1%), a wider cell (where the site was the same) by 0.006 eV (0.5%), and more held layers by 0.04 eV (3.5%), where the percentages are of those energies' mean size. The film is taken to be this form of the crystal, though it may grow in another, or be amorphous.", "method": "Plane-wave PAW DFT in our DFT code. rev-vdW-DF2 made the structures and vibrations, from starts that learned potentials proposed, and r²SCAN+rVV10, optB88-vdW and RPBE are single points on those structures. optB88-vdW is close kin to rev-vdW-DF2, so their agreement shows little. RPBE has no dispersion, so it binds large fragments too weakly, to the slab and to each other. A star marks what is adsorbed. Energies are electronic, with no zero-point energy unless they say so. PET-MAD ran with D3 dispersion. The slab is Ti24Si48, with its lowest 30 atoms held, in a cell of 1.36 nm² by 25 Å, with a dipole correction. Its k-mesh is 2×2 shifted for structures and 3×3 for energies, which are extrapolated from a Gaussian smearing of 0.2 eV. Each energy had a search for lower electronic states. rev-vdW-DF2's also tested for a magnet, and the other methods have spin only where it found one. In a bond or a structure the slab's atoms are marked (s) and the layer's (l), and z is from the slab's highest atom under the layer alone. Atoms count as bonded within 1.22 times the sum of their covalent radii plus 0.1 Å, and hollows of different stacking aren't told apart. Wavenumbers are with the slab held still, so by the reduced mass the stretch of a bond to one of its atoms is too low, by up to about half where that atom is much the lighter. The layer is held still too, so the stretch of a heavy atom's bond to one of its light atoms can be several times too low. The layer serves as the surface. Its atoms stay near their places in the lowest arrangement found in which all touch the slab, and none of the slab's moves by over about 1.8 Å. Each energy is taken against that layer alone. Whatever the equation names is added to the whole layer. Whether such a layer would form, or last at a process's temperature, isn't tested here.", "the_layer_alone_in_rev-vdW-DF2": {"copies_by_their_bonds": {"Si to 4 Si and 2 Ti": 6, "Si to 2 Si and 1 Ti": 6}, "contacts_of_bonding_length_between_copies": {"Si–Si": 12}, "it_rebuilds_the_face": "It moves atoms of the slab by up to about 1.2 Å."}, "known_errors": ["Against 9 binding energies of H, O and small molecules on Ru, Rh and Ir, derived from measurements, the mean absolute error was 0.33 eV (29% of the mean size) in rev-vdW-DF2, 0.49 (43%) in r²SCAN+rVV10, 0.33 (29%) in optB88-vdW and 0.29 (25%) in RPBE. In rev-vdW-DF2, all of them were too strong. RPBE's error is mostly that of NH₃ and two alkanes, which it binds too weakly or not at all. In rev-vdW-DF2, 7 differences between them of over 0.2 eV (0.61 on average) were 25% off, and 100% had the right sign. So rev-vdW-DF2 missed our pass mark (0.2 eV and 25%, with differences under 50% off and 85% right in sign). Trends between faces are barely tested. No measured case had a halogen, a precursor or a large ligand, or was on Mo or a compound.", "That check is of clean faces. Among spectators only two values were checked, water's binding among O on Ru and CO's barrier to burning among O on Rh (with 0.44 of a layer, against the measured 0.5), and the mean absolute error was 0.18 eV (20% of the mean size) in rev-vdW-DF2, 0.33 (37%) in r²SCAN+rVV10, 0.18 (21%) in optB88-vdW and 0.27 (30%) in RPBE. These are too few for a pass.", "A lower arrangement may exist. A fragment that is no step's reactant has seldom had such a start.", "Of 161 random states and tops on covered faces, a search twice as long from another seed found one lower by over 0.1 eV for 29 (18%), by 1.12 eV at most, and only a higher one for 25. It found one for 1 of the 2 that had none.", "In 14 random cases with no spin in the narrower cells, VASP's r²SCAN+rVV10 gave the saddles' heights over their two ends within 0.008 eV of this program's on average (1.0% of their mean size), and 0.04 eV at worst."], "search": "The learned potential PET-MAD relaxed 40 starts, and then 16 changes to the lowest. The starts brought the free molecule down onto the layer, so a lower form may lie behind a barrier. Another learned potential relaxed the lowest again, with more starts. DFT relaxed 5 of the proposed structures.", "reaction": "SiH3CH3(g) → SiH3CH3*", "its_energy_eV": {"covered": {"rev-vdW-DF2": -0.3, "r²SCAN+rVV10": -0.29, "optB88-vdW": -0.37, "RPBE": 0.18, "range": "0.55 eV, 193% of their mean size (0.08 eV without RPBE)", "signs": "differ, but only by RPBE's"}, "clean": {"rev-vdW-DF2": -0.43, "r²SCAN+rVV10": -0.45, "optB88-vdW": -0.43, "RPBE": 0.19}}, "rise_from_the_clean_face_eV": {"rev-vdW-DF2": 0.13, "r²SCAN+rVV10": 0.17, "optB88-vdW": 0.05, "RPBE": -0.02, "range": "0.19 eV, of values near zero (0.12 eV without RPBE)", "signs": "too near zero to tell"}, "in_rev-vdW-DF2": {"bonded": "no bond to the slab", "bonded_on_the_clean_face": "Si to 1 Ti; H to 1 Ti", "bonds_to_the_slab_Å": "none, and the nearest contact is 3.01 Å", "own_bonds_Å": {"C1–H2": 1.1, "C1–H3": 1.1, "C1–H4": 1.1, "C1–Si5": 1.88, "Si5–H6": 1.5, "Si5–H7": 1.49, "Si5–H8": 1.5}, "bader_charge_e": -0.03, "bader_charges_e": {"C1": -0.72, "H2": 0.01, "H3": 0.01, "H4": 0.02, "Si5": 2.66, "H6": -0.67, "H7": -0.66, "H8": -0.68}, "work_function_eV": {"the_layer_alone": 5.03, "with_it": 4.94}, "wavenumbers_cm-1": "21 48 52 63 81 105 205 504 512 685 851 853 900 919 925 1240 1405 1407 2120 2148 2153 2941 3016 3023", "structure_Å": "C1 0.00 0.00 4.22; H2 -0.75 -0.45 3.56; H3 0.97 -0.46 4.00; H4 -0.26 -0.25 5.26; Si5 0.08 1.86 3.99; H6 -1.25 2.49 4.27; H7 1.10 2.47 4.88; H8 0.45 2.19 2.57"}, "notes": ["SiH3CH3* is bound differently on the clean face (Si to 1 Ti; H to 1 Ti), so the two faces' values are of unlike states."], "run_times": ["a search for a fragment's layers with the learned potential PET-MAD (102 atoms): 2,171 s on 16 vCPUs (AMD EPYC).", "anneals by molecular dynamics, and relaxations with a learned potential, and not DFT (84 atoms): 143 s on one shared H100.", "relaxations with a learned potential, and not DFT, 2 runs (84 to 92 atoms): 1 to 5 s each on one shared H100.", "rev-vdW-DF2 relaxation of a slab in our DFT code, 7 runs (84 to 92 atoms): 62 to 387 s each on 16 vCPUs (AMD EPYC, Intel Xeon).", "rev-vdW-DF2 single point on a slab in our DFT code, with a search for lower electronic states, 4 runs (84 to 92 atoms): 19 to 446 s each on 16 vCPUs (AMD EPYC).", "a search for a fragment's poses with the learned potential PET-MAD (92 atoms): 186 s on 16 vCPUs (AMD EPYC).", "r²SCAN+rVV10 single point on a slab in our DFT code, with a search for lower electronic states, 2 runs (84 to 92 atoms): 125 to 197 s each on 16 vCPUs (AMD EPYC, Intel Xeon).", "optB88-vdW single point on a slab in our DFT code, with a search for lower electronic states, 2 runs (84 to 92 atoms): 51 to 71 s each on 16 vCPUs (AMD EPYC, Intel Xeon).", "RPBE single point on a slab in our DFT code, with a search for lower electronic states, 2 runs (84 to 92 atoms): 50 to 77 s each on 16 vCPUs (AMD EPYC, Intel Xeon).", "rev-vdW-DF2 force constants of an adsorbate by finite differences in our DFT code, 2 runs (92 atoms): 406 to 1,203 s each on 16 vCPUs (AMD EPYC, Intel Xeon)."]}